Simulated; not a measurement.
{"formula": "Sr2Rh3IrSb4", "space_group": "P-4m2", "property": "magnetic ground state among collinear orders", "method": {"name": "r²SCAN", "program": "dft", "known_error": "On metals with no moment on V to Ni or in an f shell in our tests, it told rightly whether a magnet has a net moment or is an antiferromagnet in 4 of 7, gave moments to 7 of 18 that have no magnetic order, and made weak magnets' moments several times too large. Its competing phases and elements may have used any of our builds. Put on one zero, their energies agreed within 0.13 meV per atom in nine of ten, but about one magnetic run in fifty ended in another state."}, "notes": ["The moments are spins alone, and a site's is that within a sphere whose radius is about 0.4 of its atom's shortest bond.", "A label such as Rh1 counts that element's sites, in the structure's order.", "The values with spin–orbit coupling rest on a further run, with no atom moved and the spins started along c. All the others leave it out.", "The magnetic orders were compared without spin–orbit coupling, which is strong on Rh, and can change which is lowest."], "caution": "Some of these results are doubtful; see the notes after them.", "values": {"magnetic_order": "antiferromagnetic", "kind_of_order_is_decided_in_this_method": false, "net_moment_μB_per_formula_unit": 0.0, "site_moments_μB": {"Rh1": [0.34, -0.34], "Ir": [0.25, -0.25]}, "with_spin_orbit": {"sizes_of_spin_moments_μB": {"Rh": {"from": 0.0, "to": 0.25}, "Ir": 0.18}}, "without_it_on_the_same_k_points": {"sizes_of_spin_moments_μB": {"Rh": {"from": 0.0, "to": 0.33}, "Ir": 0.25}}, "list_of_orders": [{"order": "the ground state's order (spins opposed in none of the Rh1–Rh1 pairs at 4.57 Å and all at 10.59 Å)", "energy_meV_per_magnetic_atom": -1.0}, {"order": "parallel spins", "energy_meV_per_magnetic_atom": 0}, {"order": "spins opposed in all of the Rh1–Rh1 pairs at 4.57 Å and all at 10.59 Å (no moment on Ir)", "energy_meV_per_magnetic_atom": 3.7}, {"order": "spins opposed in all of the Rh1–Rh1 pairs at 4.57 Å and none at 10.59 Å (no moment on Ir)", "energy_meV_per_magnetic_atom": 4.5}]}, "structure": {"cell": {"a": 4.559, "c": 10.622}, "sites": [["Sr", "2g", 0, 0.5, 0.249], ["Rh", "1a", 0, 0, 0], ["Rh", "2g", 0, 0.5, 0.623], ["Ir", "1b", 0.5, 0.5, 0], ["Sb", "1c", 0.5, 0.5, 0.5], ["Sb", "1d", 0, 0, 0.5], ["Sb", "2g", 0, 0.5, 0.8708]], "relaxed_in": "r²SCAN", "starting_structure": "a calculated one from the Alexandria database"}, "ground_state": {"method": "r²SCAN", "program": "dft", "energy_above_hull_meV_per_atom": 12}, "notes_on_the_results": {"notes": ["By their coarse meshes of k-points, the list's energies can be several meV off.", "The magnetic order is undecided, since the lowest states are too close to rank with confidence. One of them has a net moment of 0.6 μB per formula unit, and the values are for another. Spins are parallel out to 10.19 Å, and opposed in all of the Ir–Ir pairs at 10.62 Å and in all of the Rh1–Rh1 pairs at 10.62 Å. The spins form alternating (001) layers, 10.6 Å apart. DFT often gives a metal weak moments that the real one lacks, so this one's may not be real.", "This is the lowest state found from 11 collinear starts. The list's distances and energies, per magnetic atom, are from rougher runs with fewer k-points, on the structure relaxed from parallel spins. With the two compared states relaxed and with the full k-points, this state lies 0.5 meV per magnetic atom below parallel spins. The list leaves out the state without moments, which lies at +8.6. The atoms that count as magnetic here are 1/3 of the Rh and all of the Ir."]}}